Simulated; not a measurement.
{"formula": "K2NaScI6", "space_group": "R3", "property": "electric field gradients and quadrupole couplings", "method": {"name": "r²SCAN+rVV10", "program": "dft", "known_error": "In our tests on 74 crystals, 83 quadrupole couplings of various elements lay typically 10% from the measured ones, and within 25% four times in five, though small ones can be far off."}, "notes": ["The gradients are for atoms at rest. Vzz is the tensor's principal value of largest size. A coupling is the size of eQVzz/h, for the isotope's tabulated quadrupole moment Q (Stone, IAEA, INDC(NDS)-0833, 2021). A site's number counts its element's sites in the structure's order.", "Spin–orbit coupling is left out, which can move the gradients at and beside I. In our tests it moved some heavy elements' by next to nothing, and Bi's in Bi₂Se₃ by over half.", "The remaining notes are on the crystal's structure and ground state.", "The gap of a halide in r²SCAN+rVV10 is typically 25 to 35% too narrow, by our tests.", "With spin–orbit coupling a gap in r²SCAN+rVV10 is usually too narrow, so it needn't be nearer the real one than the gap without."], "structure": {"cell": {"a": 8.297, "c": 20.022}, "sites": [["K", "3a", 0, 0, 0], ["K", "3a", 0, 0, 0.491], ["Na", "3a", 0, 0, 0.2193], ["Sc", "3a", 0, 0, 0.716], ["I", "9b", 0.017, 0.4215, 0.4639], ["I", "9b", 0.0866, 0.7304, 0.2989]], "relaxed_in": "r²SCAN+rVV10", "starting_structure": "a calculated one from the Alexandria database"}, "values": {"sites": {"K1": {"Vzz_1e21_V_per_m2": 0.94, "asymmetry": 0.0, "isotope": "39K", "quadrupole_coupling_size_MHz": 1.38, "highest_NQR_line_MHz": 0.688}, "K2": {"Vzz_1e21_V_per_m2": 0.88, "asymmetry": 0.0, "isotope": "39K", "quadrupole_coupling_size_MHz": 1.28, "highest_NQR_line_MHz": 0.639}, "Na": {"Vzz_1e21_V_per_m2": 0.108, "asymmetry": 0.0, "isotope": "23Na", "quadrupole_coupling_size_MHz": 0.271, "highest_NQR_line_MHz": 0.135}, "Sc": {"Vzz_1e21_V_per_m2": 0.13, "asymmetry": 0.0, "isotope": "45Sc", "quadrupole_coupling_size_MHz": 0.689, "highest_NQR_line_MHz": 0.148}, "I1": {"Vzz_1e21_V_per_m2": 20.4, "asymmetry": 0.11, "Vzz_axis": "towards a neighbouring Sc", "isotope": "127I", "quadrupole_coupling_size_MHz": 339, "highest_NQR_line_MHz": 102}, "I2": {"Vzz_1e21_V_per_m2": 20.3, "asymmetry": 0.07, "Vzz_axis": "towards a neighbouring Sc", "isotope": "127I", "quadrupole_coupling_size_MHz": 337, "highest_NQR_line_MHz": 101}}}, "ground_state": {"method": "r²SCAN+rVV10", "program": "dft", "energy_above_hull_meV_per_atom": 28, "magnetic_order": "none"}, "notes_on_the_results": {"notes": ["By Löwdin's projections, I1's p orbital along the axis of Vzz holds 1.75 electrons, and the two across it 1.90 each on average; I2's p orbital along the axis of Vzz holds 1.75 electrons, and the two across it 1.90 each on average. These counts move charge from anions to cations, so they compare only between sites with like neighbours, and to about 0.03 electron. In our tests an imbalance of under 0.2 electron followed the gradient poorly."]}, "run_times": {"this_property": ["r²SCAN+rVV10 single point with electric field gradients (10 atoms, 98 k-points): 41 s on 4 vCPUs (Intel Xeon).", "r²SCAN+rVV10 single point (10 atoms, 98 k-points): 45 s on 4 vCPUs (Intel Xeon).", "Together these used 5.7 vCPU-minutes."]}}